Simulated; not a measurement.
{"formula": "Zr2VAlN", "space_group": "P4/mmm", "property": "electric field gradients and quadrupole couplings", "method": {"name": "r²SCAN", "program": "dft", "known_error": "In our tests on 74 crystals, 83 quadrupole couplings of various elements lay typically 10% from the measured ones, and within 25% four times in five, though small ones can be far off."}, "notes": ["The gradients are for atoms at rest. Vzz is the tensor's principal value of largest size. A coupling is the size of eQVzz/h, for the isotope's tabulated quadrupole moment Q (Stone, IAEA, INDC(NDS)-0833, 2021)."], "caution": "Some of these results are doubtful; see the notes after them.", "structure": {"cell": {"a": 4.552, "c": 3.813}, "sites": [["Zr", "2e", 0, 0.5, 0.5], ["V", "1a", 0, 0, 0], ["Al", "1c", 0.5, 0.5, 0], ["N", "1b", 0, 0, 0.5]], "relaxed_in": "r²SCAN", "starting_structure": "a calculated one from the Alexandria database"}, "values": {"sites": {"Zr": {"Vzz_1e21_V_per_m2": -11.2, "asymmetry": 0.55, "isotope": "91Zr", "quadrupole_coupling_size_MHz": 47.7, "highest_NQR_line_MHz": 13.6}, "V": {"Vzz_1e21_V_per_m2": -10.8, "asymmetry": 0.0, "isotope": "51V", "quadrupole_coupling_size_MHz": 13.6, "highest_NQR_line_MHz": 2.92}, "Al": {"Vzz_1e21_V_per_m2": -0.53, "asymmetry": 0.0, "Vzz_axis": "along c", "isotope": "27Al", "quadrupole_coupling_size_MHz": 1.87, "highest_NQR_line_MHz": 0.56}, "N": {"Vzz_1e21_V_per_m2": -3.15, "asymmetry": 0.0, "isotope": "14N", "quadrupole_coupling_size_MHz": 1.56, "highest_NQR_line_MHz": 1.17}}}, "ground_state": {"method": "r²SCAN", "program": "dft", "energy_above_hull_meV_per_atom": 115, "magnetic_order": "none"}, "notes_on_the_results": {"notes": ["By Löwdin's projections, Al's p orbital along the axis of Vzz holds 0.84 electrons, and the two across it 0.87 each on average. These counts move charge from anions to cations, so they compare only between sites with like neighbours, and to about 0.03 electron. In our tests an imbalance of under 0.2 electron followed the gradient poorly.", "At Zr, V and N, a coarser mesh of k-points may change the gradient by up to a quarter, or by 0.04 × 10²¹ V/m² where it is small."]}, "run_times": {"this_property": ["r²SCAN single point with electric field gradients, 2 runs (5 atoms): 15 s (2,420 k-points) and 26 s (4,950 k-points) on 4 vCPUs (AMD EPYC).", "r²SCAN single point (5 atoms, 1,134 k-points): 13 s on 4 vCPUs (AMD EPYC).", "Together these used 3.6 vCPU-minutes."]}}